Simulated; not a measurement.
{"formula": "YFeAl2", "space_group": "Cmcm", "property": "magnetic moments under pressure", "method": {"name": "r²SCAN, from cells of slightly less and more volume with the shape and atoms relaxed, at 0 K", "program": "dft", "known_error": "In our tests of r²SCAN on three strongly magnetic metals, the net moment's fall with pressure was within 12% of the measured one in two of them, but three times too small in YFe₂, and in 29 crystals whose d ln m/d ln V was 1 or more, another meta-GGA found no magnetic order in half, and typically differed by a factor of two in the rest."}, "notes": ["The remaining notes are on the crystal's structure and ground state.", "r²SCAN puts the magnetic metals Cr, Fe and Co too low in energy beside many of their compounds, so one that has been made can seem unstable, most of all where that element is among its competing phases.", "r²SCAN can give a metal moments that are too large, or that the real one lacks, and can choose the wrong order."], "structure": {"cell": {"a": 4.086, "b": 10.35, "c": 6.977}, "sites": [["Y", "4c", 0, 0.0673, 0.25], ["Fe", "4c", 0, 0.7885, 0.25], ["Al", "8f", 0, 0.3498, 0.0559]], "relaxed_in": "r²SCAN", "starting_structure": "a calculated one from the Alexandria database"}, "values": {"log_moment_slope_with_log_volume": 0.91, "hydrostatic_bulk_modulus_GPa": 85.0}, "ground_state": {"method": "r²SCAN", "program": "dft", "energy_above_hull_meV_per_atom": 105, "magnetic_order": "ferromagnetic"}, "notes_on_the_results": {"notes": ["With 2% less and more volume (steps of 0.02 in ln V), and the shape and atoms relaxed, in the same magnetic order, the pressure changes by +1.77 and −1.63 GPa, which is a bulk modulus of 85.0 GPa. Each 1% of volume changes a by 0.20%, b by 0.45% and c by 0.35%.", "The integral of the spin density's size, which is 0.74 μB per atom, changes by −1.83% when squeezed and by +1.80% when stretched, so d ln m/d ln V is 0.91. The net moment changes by −0.010 and +0.009 μB per formula unit."]}, "run_times": {"this_property": ["r²SCAN relaxation in a fixed cell, 6 runs (8 atoms, 576 k-points, spin-polarised): from 12 s (2 steps) to 42 s (4 steps) on 16 vCPUs, summing to 2.4 min."]}}